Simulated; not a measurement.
{"formula": "Tc2Br8F", "space_group": "P-1", "property": "band gap", "method": {"name": "HSE06, without phonons or spin–orbit coupling", "program": "dft", "known_error": "In our one test on a magnet of a 4d or 5d metal HSE06's gap was about 2 eV wider than the measured one, and in 44 magnetic insulators of 3d metals it missed by 0.7 eV on average."}, "notes": ["The least direct gap is taken within one spin.", "HSE06's band edges were sought on its k-mesh, at points where the ground state's bands lie at or near their edges, and where its own levels pointed to a narrower gap. So a place that symmetry doesn't fix is usually taken from those bands, and is only rough.", "Coordinates of k are in the reciprocal axes of the conventional cell.", "The remaining notes are on the crystal's structure and ground state.", "Without a U, r²SCAN+rVV10 can turn an insulating oxide or halide with moments into a metal.", "r²SCAN+rVV10 can give a metal moments that are too large, or that the real one lacks, and can choose the wrong order."], "caution": "The crystal's structure or ground state is in some doubt; see the notes after the results.", "values": {"band_gap_eV": 0.09, "gap_type": "indirect", "valence_top_at": "Γ", "conduction_bottom_at": "zone-boundary point k = (0.5, 0.5, −0.5)", "least_direct_gap_eV": 0.13, "least_direct_gap_at": "near k = (0.35, 0.58, −0.52)"}, "structure": {"cell": {"a": 6.716, "b": 6.982, "c": 7.278, "alpha": 104.38, "beta": 108.96, "gamma": 90.49}, "sites": [["Tc", "2i", 0.0891, 0.7203, 0.9372], ["Br", "2i", 0.1754, 0.3705, 0.882], ["Br", "2i", 0.2188, 0.3588, 0.3706], ["Br", "2i", 0.3198, 0.8142, 0.7781], ["Br", "2i", 0.3527, 0.8166, 0.275], ["F", "1a", 0, 0, 0]], "relaxed_in": "r²SCAN+rVV10", "starting_structure": "a calculated one from the Alexandria database"}, "ground_state": {"method": "r²SCAN+rVV10", "program": "dft", "energy_above_hull_meV_per_atom": 55, "band_gap_eV": 0.0, "magnetic_order": "ferromagnetic", "kind_of_order_is_decided_in_this_method": false}, "notes_on_the_results": {"notes": ["Both edges belong to the majority spin.", "The remaining notes are on the crystal's structure and ground state.", "The crystal's relaxation began in space group C2/m with 11 atoms in the primitive cell, and didn't keep that symmetry.", "The magnetic order is undecided, since an order that lay near or below parallel spins in rougher runs has no final run on this structure.", "The ground state's Fermi level lies about 0.3 eV below a gap of about 0.6 eV, with 1 hole between them for every 11 atoms."]}, "run_times": {"this_property": ["HSE06 single point with band energies, 6 runs (11 atoms, 48 k-points, spin-polarised): from 40 s (bands at 7 k-points) to 68 s (bands at 15 k-points) on 32 vCPUs (Intel Xeon), summing to 5.2 min.", "PBEsol+U single point, 2 runs (11 atoms, 12 k-points, spin-polarised): 8 to 10 s each on 4 vCPUs (Intel Xeon).", "PBEsol+U search for the lowest filling of the orbitals (11 atoms, 12 k-points, spin-polarised, light settings): 9 s on 4 vCPUs (Intel Xeon).", "HSE06 single point (11 atoms, 48 k-points, spin-polarised): 31 s on 32 vCPUs (Intel Xeon).", "Together these used 3.1 vCPU-hours."]}}